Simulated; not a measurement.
{"formula": "Ca2VN3", "space_group": "C2/c", "property": "Seebeck coefficient against doping and temperature", "of": {"carriers": "electrons"}, "method": {"name": "Boltzmann equation at a constant relaxation time, on HSE06's bands with spin–orbit coupling, as our own script fitted them to its levels and r²SCAN's", "program": "The DFT code and BoltzTraP2 26.3.1", "known_error": "In our only tests with gaps over 1 eV in r²SCAN, on three oxides and TiCoSb, whose gaps reach 2.2 eV, it fell short of all 14 measured coefficients, typically by a third. Our checks add no k-points between the lines that a note describes, so a value can occasionally be off by several times what they show, above all where many bands cross near an edge, as in a supercell."}, "notes": ["Each mass is that of one parabolic band with as many electrons and the same conductivity or Seebeck coefficient.", "While one sign of carrier conducts, the coefficient depends on how the relaxation time changes with energy, and not on its length. The second set of values has scattering in proportion to the density of states, which in doped crystals missed measurements by more, nearly always falling short, and sometimes had the wrong sign.", "The highest power factor is sought among the dopings of 10¹⁷ to 10²¹ per cm³ that give the coefficient the carriers' own sign, and leave the Fermi level within 0.5 eV of the gap.", "Doping only moves the Fermi level in the static crystal's bands, which is crude at 10²¹ per cm³. Phonon drag and polarons are left out, and whether the crystal can be so doped or so heated isn't calculated.", "The remaining notes are on the crystal's structure and ground state.", "The gap in r²SCAN is typically 20 to 30% too narrow, by our tests."], "caution": "Some of these results are doubtful; see the notes after them.", "structure": {"cell": {"a": 5.579, "b": 10.386, "c": 11.581, "beta": 92.18}, "sites": [["Ca", "8f", 0.2287, 0.1127, 0.4229], ["Ca", "8f", 0.2409, 0.2029, 0.8526], ["V", "8f", 0.2338, 0.4999, 0.8378], ["N", "4e", 0, 0.0061, 0.25], ["N", "4e", 0, 0.5879, 0.25], ["N", "8f", 0.1777, 0.3371, 0.371], ["N", "8f", 0.2163, 0.0924, 0.0381]], "relaxed_in": "r²SCAN", "starting_structure": "a measured one from the Crystallography Open Database"}, "values": {"net_doping_per_cm3": [1e+18, 1e+19, 1e+20, 1e+21], "seebeck_coefficient_microvolt_per_K": {"300 K": [-658, -459, -261, -79], "600 K": [-722, -524, -326, -135], "900 K": [-760, -562, -364, -169]}, "seebeck_coefficient_with_scattering_by_density_of_states_microvolt_per_K": {"300 K": [-637, -439, -242, -54], "600 K": [-697, -499, -300, -110], "900 K": [-741, -542, -344, -155]}, "seebeck_coefficient_by_axis_microvolt_per_K": {"best conducting": {"300 K": [-659, -460, -263, -82], "600 K": [-726, -527, -329, -138], "900 K": [-763, -564, -366, -171]}, "second": {"300 K": [-652, -454, -255, -59], "600 K": [-696, -497, -298, -93], "900 K": [-722, -523, -324, -122]}, "third": {"300 K": [null, null, null, null], "600 K": [null, null, null, -228], "900 K": [-856, -658, -460, -265]}}, "conductivity_over_relaxation_time_1e18_per_ohm_m_s": {"300 K": [0.015, 0.15, 1.5, 13], "600 K": [0.013, 0.13, 1.3, 11], "900 K": [0.011, 0.11, 1.1, 10]}, "conductivity_over_relaxation_time_by_axis_1e18_per_ohm_m_s": {"best conducting": {"300 K": [0.037, 0.37, 3.7, 34], "600 K": [0.033, 0.33, 3.2, 29], "900 K": [0.029, 0.29, 2.8, 26]}, "second": {"300 K": [0.0071, 0.071, 0.7, 5.8], "600 K": [0.0055, 0.054, 0.53, 4.2], "900 K": [0.004, 0.04, 0.39, 3.1]}, "third": {"300 K": [null, null, null, null], "600 K": [null, null, null, 0.73], "900 K": [0.00082, 0.0082, 0.083, 0.93]}}, "fermi_level_above_the_conduction_band_bottom_eV": {"300 K": [-0.14, -0.08, -0.02, 0.09], "600 K": [-0.33, -0.21, -0.09, 0.06], "900 K": [-0.54, -0.36, -0.18, 0.03]}, "conductivity_mass_in_electron_masses": {"300 K": [1.9, 1.9, 1.9, 2.1], "600 K": [2.2, 2.2, 2.2, 2.5], "900 K": [2.5, 2.5, 2.6, 2.8]}, "seebeck_mass_in_electron_masses": {"300 K": [3.6, 3.6, 3.5, 2.8], "600 K": [2.9, 2.9, 2.9, 2.6], "900 K": [2.6, 2.6, 2.6, 2.4]}, "highest_power_factor_over_relaxation_time_1e10_W_per_m_K2_s": {"300 K": 13, "600 K": 22, "900 K": 29}, "doping_at_that_power_factor_per_cm3": {"300 K": 3e+20, "600 K": 6e+20, "900 K": 9e+20}, "seebeck_coefficient_at_that_power_factor_microvolt_per_K": {"300 K": -168, "600 K": -177, "900 K": -182}, "gap_of_these_bands_eV": 2.74}, "ground_state": {"method": "r²SCAN", "program": "dft", "energy_above_hull_meV_per_atom": 0, "magnetic_order": "none"}, "notes_on_the_results": {"notes": ["The bands are r²SCAN's, corrected by a fit to HSE06's own levels at 36 k-points. Near the edges the fit misses a point that is left out of it by about 7 meV, on average.", "The bands have a gap of 2.74 eV, against a gap of 2.00 eV in r²SCAN with spin–orbit coupling.", "Within 0.3 eV of their bottom, the conduction bands have minima at Γ (one valley), at the zone-boundary point k = (0, 0, 0.5) (one valley, 0.01 eV higher) and at a point near k = (0.21, 0.99, 0) (2 valleys, 0.17 eV higher). Here k is in the reciprocal axes of the conventional cell. Valleys with a barrier of under 15 meV between them count as one. Where two bands cross, the interpolation can make the crossing look like a valley.", "The sums count the calculated bands' states within 1.2 eV of the band edges, with BoltzTraP2's limit on the Fermi function's argument (fd._FD_XMAX) set to 60. For the second set, our script finds the mean squared velocity at each energy in bins of 0.005 meV, on up to eight randomly shifted k-meshes.", "BoltzTraP2 interpolated the bands from 605 k-points that symmetry leaves distinct, and misses further points near the edges by about 2 meV. The crystal's lattice planes lie up to 11.6 Å apart, so each k-point near a band edge was put on a line of 12 across the zone, at right angles to those planes. As a check, the sums were repeated with lines of half as many, and with a Fourier series that is smoother from one line to the next, each time with other random shifts. That changes the given tables of Seebeck coefficients and conductivities by 2% or less, with a coefficient's size taken as at least 86 μV/K and at most 500. The values along an axis are null wherever it conducts under 2% as well as the best, since the fit's errors of a few meV can exceed the bands' own dispersion along it.", "The values without an axis are for grains of all orientations side by side. In so low a symmetry the axes are the conductivity's principal ones, which are found anew at each doping and temperature. It can conduct under 5% as well along the third as it does at best, so the coefficient there is of little use."]}, "run_times": {"this_property": ["r²SCAN+SOC single point with band energies, 13 runs (24 atoms, 30 k-points): from 20 s (bands at 6 k-points) to 2.4 min (bands at 69 k-points) on 16 vCPUs, summing to 16 min.", "Gaussian-process model of a hybrid's correction to the bands, 3 runs: 2 s each on 4 vCPUs (AMD EPYC), summing to 6 s.", "HSE06+SOC single point with band energies, 3 runs (24 atoms, 12 k-points, light settings): from 2.0 min (bands at 9 k-points) to 3.7 min (bands at 12 k-points) on 32 vCPUs (AMD EPYC), summing to 8.2 min.", "BoltzTraP2, band interpolation and Boltzmann transport, 3 runs (24 atoms, 15 bands): from 19 s to 21 s (both of those: 605 irreducible k-points) on 4 vCPUs (AMD EPYC), summing to 61 s.", "BoltzTraP2, band interpolation and search for valleys (24 atoms, 15 bands, 263 irreducible k-points): 5 s on 4 vCPUs (AMD EPYC).", "Together these used 8.6 vCPU-hours."]}}